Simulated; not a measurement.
{"formula": "Mg5Ni6Ge", "space_group": "Immm", "property": "optical response and colour of a metal", "method": {"name": "r²SCAN", "program": "dft", "known_error": "In our tests on 21 metals, its reflectance near 633 nm missed the measured one by 4 percentage points in the median, but by 19 to 28 in copper, TiN and AuAl₂, and in an earlier test by 38 in VN."}, "notes": ["The spectrum is that of independent particles, without local fields or spin–orbit coupling. The free electrons' damping isn't calculated, but taken as 0.1 eV. The transitions between bands are smeared by 0.1 eV, and their lifetimes, which would smooth peaks and dips, are left out.", "A reflectance is a flat surface's at normal incidence, and the colour is that of its mirror reflection in daylight. They and ε are means over polarisations. The film is free-standing and has that mean ε, and the sunlight is AM1.5G. The sphere is far smaller than the wavelength, and a value for a range is a mean over photon energy. The dip is the lowest clear local minimum from 390 to 750 nm, and its place is only rough.", "The lowest plasmon is taken as the first energy at which ε₁ rises through zero with an ε₂ under 2, or under 5 if that zero is sharp. The strongest peak of energy loss can lie far higher. Over 8 eV ε₁ often grazes zero, so the plasmon can be many eV wide, and another zero could have counted. Its energy hasn't been tested against measurement."], "caution": "The crystal's structure or ground state is in some doubt; see the notes after the results.", "values": {"unscreened_plasma_energy_of_free_electrons_eV": 5.03, "least_unscreened_plasma_energy_over_polarisations_eV": 4.76, "polarisation_of_plasmon_and_onset": "along a", "lowest_plasmon_eV": 15.03, "interband_onset_eV": null, "reflectance_percent": {"450 nm": 44, "550 nm": 47, "633 nm": 55, "650 nm": 56}, "permittivity_at_633_nm": {"ε1": -4.9, "ε2": 12}, "dip_in_reflectance": {"wavelength_nm": 410, "reflectance_percent": 41}, "interband_ε2": {"0.5 eV": 62, "0.75 eV": 26, "1 eV": 20, "1.25 eV": 17, "1.5 eV": 14, "2 eV": 11, "3 eV": 10, "5 eV": 5.3}, "plasmonic_quality_−ε1/ε2_at_633_nm": 0.42, "colour_CIELAB": {"L*": 75, "a*": 6, "b*": 5, "C*": 8}, "sunlight_absorbed_by_an_opaque_piece_percent": 38, "daylight_through_a_10_nm_film_percent": 39, "width_of_hyperbolic_range_eV": 0.0, "absorption_of_a_small_sphere_in_water_um2_per_um3": {"400 to 700 nm": 22, "700 to 1350 nm": 6.6}, "mean_interband_ε2_from_800_to_2500_nm": 24}, "structure": {"cell": {"a": 4.252, "b": 5.917, "c": 12.745}, "sites": [["Mg", "2a", 0, 0, 0], ["Mg", "4i", 0, 0, 0.3222], ["Mg", "4j", 0.5, 0, 0.1638], ["Ni", "4h", 0, 0.222, 0.5], ["Ni", "8l", 0, 0.2666, 0.1562], ["Ge", "2d", 0.5, 0, 0.5]], "relaxed_in": "r²SCAN", "starting_structure": "a calculated one from the Alexandria database"}, "ground_state": {"method": "r²SCAN", "program": "dft", "energy_above_hull_meV_per_atom": 90, "magnetic_order": "none", "kind_of_order_is_decided_in_this_method": false}, "notes_on_the_results": {"notes": ["The free electrons' plasma energy is 5.03 eV (5.4 along a, 4.8 along b and 4.8 along c). The plasmon is given for light polarised along a, where the crystal conducts best. That polarisation's ε₁ first rises through zero at 2.33 eV, but with an ε₂ of 9.8 that is too damped to count as a plasmon. The lowest zero that is sharp, or has little loss, is the plasmon at 15.03 eV.", "Up to 8 eV, the mean ε₂ of the transitions between bands has a local peak of 13 at 3.6 eV. For light polarised along a, the ε₂ of the transitions between bands is already over 1 at 0.3 eV, the lowest energy that is looked at, so no onset is given. A clear window, in which it stays under 1 just above the plasmon, is looked for only where the plasmon lies under 5 eV.", "At 633 nm, depending on the polarisation, it reflects 53% along a, 56% along b and 56% along c, a contrast of 3 points.", "The absorption of a small sphere of it in water has no strong, clear peak between 0.5 and 5 eV, but rises to 98 μm² per μm³ by 5 eV. The sphere's plasmon needs ε₁ near −3.5 and a small ε₂.", "From 2.33 eV to 2.91 eV, ε₁ is negative for one polarisation and positive for another, and that is the widest of several such stretches. But to count as hyperbolic it has to be larger in size than ε₂ in both, and no such range is 0.05 eV wide. Within that stretch it comes nearest at 2.48 eV, where ε is 1.5 + 11i along a, 2.0 + 9.8i along b and −1.9 + 9.5i along c.", "The remaining notes are on the crystal's structure and ground state.", "The crystal's relaxation began in space group C2/m with 12 atoms in the primitive cell, and ended within 0.03 Å of the higher symmetry of space group Immm.", "The magnetic order is undecided, since the lowest states are too close to rank with confidence."]}, "run_times": {"this_property": ["r²SCAN single point with independent-particle optics (12 atoms, 384 k-points, 170 bands, k·p interpolation between the k-points): 84 s on 16 vCPUs (AMD EPYC)."]}}